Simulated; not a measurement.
{"formula": "Sc2Rh5SnB2", "space_group": "P4/mbm", "property": "Mössbauer parameters", "of": {"nucleus": "119Sn"}, "method": {"name": "r²SCAN", "program": "dft", "known_error": "In our tests its isomer shifts missed 27 measured ones by 0.12 mm/s on average, and its splittings were typically a quarter off, and too large for tin(II)."}, "notes": ["The parameters are for atoms at rest. Velocities are for the γ ray of 23.87 keV. The splitting has the sign of eQVzz, for the excited level's tabulated quadrupole moment Q of −132 mb (Stone, IAEA, INDC(NDS)-0833, 2021).", "The isomer shift is against CaSnO₃ or SnO₂, from the density at the nucleus by a straight line that is fitted to the measured shifts of 27 sites. How well it ranks similar crystals hasn't been tested.", "Spin–orbit coupling is left out, which can move the gradients at and beside Sn. In our tests it moved some heavy elements' by next to nothing, and Bi's in Bi₂Se₃ by over half."], "structure": {"cell": {"a": 9.308, "c": 3.187}, "sites": [["Sc", "4g", 0.1744, 0.6744, 0], ["Rh", "2c", 0, 0.5, 0.5], ["Rh", "8j", 0.0721, 0.2226, 0.5], ["Sn", "2a", 0, 0, 0], ["B", "4g", 0.378, 0.878, 0]], "relaxed_in": "r²SCAN", "starting_structure": "a calculated one from the Alexandria database"}, "values": {"sites": {"Sn": {"isomer_shift_mm_per_s": 1.33, "quadrupole_splitting_mm_per_s": -0.88, "Vzz_1e21_V_per_m2": 10.6, "asymmetry": 0, "Vzz_axis": "along c"}}}, "ground_state": {"method": "r²SCAN", "program": "dft", "energy_above_hull_meV_per_atom": 0, "magnetic_order": "none"}, "notes_on_the_results": {"notes": ["By Löwdin's projections, Sn's valence shell holds 1.26 s and 2.89 p electrons, of which the p orbital along the axis of Vzz holds 0.84 electrons, and the two across it 1.03 each on average. These counts move charge from anions to cations, so they compare only between sites with like neighbours, and to about 0.03 electron. In our tests an imbalance of under 0.2 electron followed the gradient poorly. In a few test crystals an s electron was worth about +3.6 mm/s of shift, and a p electron −0.4."]}, "run_times": {"this_property": ["r²SCAN single point with electric field gradients, 2 runs (20 atoms): 11 s (324 k-points) and 16 s (650 k-points) on 16 vCPUs (AMD EPYC).", "r²SCAN single point (20 atoms, 324 k-points): 15 s on 16 vCPUs (AMD EPYC).", "Together these used 11 vCPU-minutes."]}}